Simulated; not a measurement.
{"formula": "C12H20MnN6O8S2", "space_group": "C2/m", "property": "effective masses", "method": {"name": "r²SCAN+rVV10 without spin–orbit coupling or phonons, as the bare bands' conductivity masses, averaged over each edge's carriers at 300 K", "program": "The DFT code and BoltzTraP2 26.3.1"}, "notes": ["A carrier's mass is the harmonic mean over directions.", "The distance to the next band is the least at one k-point, among the states within 0.1 eV of the edge.", "A density-of-states mass is that of one band with both spins which would hold as many carriers.", "The moments are held in their order, which a real crystal may have lost at 300 K. Another order, even of nearly the same energy, can halve or double a heavy mass.", "Values are capped at 50 mₑ. A heavier mass is only rough, and the interpolation's noise can make it far too light.", "Coordinates of k are in the reciprocal axes of the conventional cell.", "The remaining notes are on the crystal's structure and ground state.", "Without a U, the gap in r²SCAN+rVV10 of a compound with moments on an open d shell can be several times too narrow.", "r²SCAN+rVV10 can choose the wrong magnetic order, or give one to a crystal that really has none."], "caution": "Some of these results are doubtful; see the notes after them.", "structure": {"cell": {"a": 16.832, "b": 6.565, "c": 10.025, "beta": 113.36}, "sites": [["Mn", "2a", 0, 0, 0], ["C", "4i", 0.1021, 0, 0.4626], ["C", "4i", 0.1841, 0, 0.5924], ["C", "4i", 0.2105, 0, 0.188], ["C", "4i", 0.2519, 0, 0.8477], ["C", "4i", 0.2648, 0, 0.5882], ["C", "4i", 0.3317, 0, 0.842], ["O", "4i", 0.1037, 0, 0.7309], ["O", "4i", 0.4129, 0, 0.702], ["O", "8j", 0.0333, 0.2398, 0.8776], ["N", "4i", 0.1343, 0, 0.1448], ["N", "4i", 0.1788, 0, 0.7249], ["N", "4i", 0.3379, 0, 0.7115], ["H", "4i", 0.1142, 0, 0.3637], ["H", "4i", 0.244, 0, 0.9495], ["H", "4i", 0.275, 0, 0.4879], ["H", "4i", 0.3909, 0, 0.9388], ["H", "8j", 0.0129, 0.3249, 0.1911], ["H", "8j", 0.0664, 0.185, 0.8247], ["H", "8j", 0.0637, 0.1335, 0.4642], ["S", "4i", 0.3152, 0, 0.2479]], "relaxed_in": "r²SCAN+rVV10", "starting_structure": "a measured one from the Crystallography Open Database"}, "values": {"electron_mass_mₑ": 4.7, "electron_masses_by_direction_mₑ": {"at 6° from c": 2.7, "along b": 6.2, "at 6° from the normal to the bc plane": 10}, "electron_density_of_states_mass_mₑ": 3.8, "effective_density_of_conduction_states_at_300_K_per_cm3": 1.9e+20, "conduction_bottom_at": "zone-boundary point k = (1, 0, 0)", "distance_to_the_next_conduction_band_of_its_spin_eV": 0.13, "distance_to_the_conduction_bottom_of_the_other_spin_eV": 0.01, "hole_mass_mₑ": 14, "hole_masses_by_direction_mₑ": {"along a": 5.4, "along b": 29, "normal to the ab plane": "over 50"}, "hole_density_of_states_mass_mₑ": 8.6, "effective_density_of_valence_states_at_300_K_per_cm3": 6.3e+20, "valence_top_at": "zone-boundary point k = (0, 0, 0.5)", "distance_to_the_next_valence_band_of_its_spin_eV": 0.13, "distance_to_the_valence_top_of_the_other_spin_eV": 1.27}, "ground_state": {"method": "r²SCAN+rVV10", "program": "dft", "energy_above_hull_meV_per_atom": 324, "magnetic_order": "ferromagnetic", "kind_of_order_is_decided_in_this_method": false}, "notes_on_the_results": {"notes": ["Holes, whose edge lies at the zone-boundary point k = (0, 0, 0.5): 5.42 mₑ along a, 28.7 along b and 2200 normal to the ab plane, with a harmonic mean of 13.6. Their density-of-states mass, that of one band with both spins which would hold as many carriers as all their valleys do, is 8.56 mₑ. At the edge's own wavevector, the next band of its spin lies 0.20 eV lower. Among the states within 0.1 eV of the edge, that vertical distance falls to about 0.13 eV. The other spin's edge lies about 1.27 eV lower.", "The gap of these bands, 1.06 eV, is well under HSE06's, 2.59, so their edges may be other states than the real ones, or have other shapes.", "The remaining notes are on the crystal's structure and ground state.", "Its volume ends 7% smaller than in the measured structure from which it began. The calculation leaves out thermal and zero-point expansion.", "The magnetic order is undecided, since the lowest states are too close to rank with confidence."], "on_the_method": {"known_error": "We have no test on magnets or on crystals of molecules or on bands as narrow as its electrons' and holes', whose masses depend strongly on the functional, and whose real carriers often hop as small polarons."}}, "run_times": {"this_property": ["r²SCAN+rVV10 single point with band energies, 6 runs (49 atoms, 72 k-points, spin-polarised): from 15 s (bands at 1 k-point) to 1.7 min (bands at 320 k-points) on 16 vCPUs (AMD EPYC), summing to 5.9 min.", "BoltzTraP2, band interpolation and Boltzmann transport (49 atoms, 6 bands, 279 irreducible k-points): 4 s on 4 vCPUs (AMD EPYC).", "Together these used 95 vCPU-minutes."]}}